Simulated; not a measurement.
{"property": "core-level binding energies and their shifts (XPS)", "molecule": "Sn(NEtMe)4", "molecule_name": "tetrakis(ethylmethylamido)tin", "structure_from": "One conformer of a single free molecule, which r²SCAN+rVV10 in our DFT code relaxed from the learned potential OrbMol's. Some such vapours are largely dimers, and some of these compounds may never have been made.", "series": ["Core levels of compounds of Sn, as free molecules, changing the ligands", "Core levels of the compounds M(NEtMe)4, as free molecules, changing the central atom M"], "definition": "A binding energy is the energy that takes one electron out of that atom's core shell, with the other electrons relaxed and the nuclei held, as in the main line of an X-ray photoelectron spectrum (XPS). It counts from the vacuum level. A shift is this line less the other, so that a positive one is a higher binding energy. Its initial-state part is the change in the depth of the shell's Kohn–Sham level without a hole, and its final-state part is the rest, which is negative where the hole is better screened. Satellites, multiplets and vibrations are left out.", "method": "Plane-wave PAW DFT in VASP 6.6.1, in r²SCAN, HSE06, RPBE and PBEsol, all on that one structure, with a cutoff of 450 eV, real-space projectors, Gaussian smearing of 0.05 eV and a cube 19 Å wide, with the Coulomb kernel cut off. The PAW files are Sn_d, C, N_GW and H. Each energy is the difference of two self-consistent total energies, with and without the hole (ΔSCF). The hole is spherical and has no spin, and the rest of the core is frozen. The runs have no spin. The electron leaves the molecule. With a hole the bands' fillings are held, with few or no empty bands, so VASP's warnings of too few bands and of their order are expected. The energy is minimised until a step gains under 3 meV, or for at most 40 steps (twice, if those still gain over 30), in PBEsol from the ground state's orbitals, and then in each other functional from the last one's. That aims at the state which grows out of the ground state, though where the hole pulls an empty level down, electrons can drift into it. Charges are Bader's, from critic2, and count the hole's own. They're only a rough guide to a shift, since a hole makes its atom's basin swell, and the border between two atoms of one element moves easily.", "scale": "The calculation gives only differences, so each functional is made to match one measured line of each element, which no shift depends on: Sn 3d5/2 at 484.9 eV from the Fermi level in white tin (as given by the X-Ray Data Booklet), with HSE06 made to match r²SCAN on SnMe4 gas instead; C 1s at 290.84 eV in CH4 gas (as given by Wang and Chong, 2025); N 1s at 405.52 eV in NH3 gas (as given by Jana and Herbert, 2023). ", "known_errors": "Our lab check was on free molecules. r²SCAN missed 90 measured shifts between two gases or two atoms of one by 0.14 eV on average, or 7% of their mean size (HSE06 by 0.16 eV, RPBE by 0.21 eV and PBEsol by 0.17 eV), and by 0.8 at most, and had the right sign in 86 of the 86 of 0.2 eV or more. That met our own marks. The scale of Sn is set in a metallic crystal, and carries over to other materials less well. On such scales r²SCAN's binding energies of gases were off from measurements by -0.1 to +0.1 eV for Sn, -1.2 to -0.3 eV for Ti, -1.1 to -0.3 eV for Cr, +0.3 to +0.4 eV for Fe and +0.2 to +0.9 eV for Co (at most 0.3%), and no other element was tested. A distance between such a line and another element's has that error too, and shifts between like compounds should be surer. On the molecules by which we chose the PAW files, r²SCAN's shifts differed on average from those of all-electron PySCF, whose whole core relaxes, by 0.03 eV for Sn (1%; 5 molecules; 0.17 eV in the final-state part alone), 0.05 eV for C (1%; 10 molecules; 0.03 eV in the final-state part alone) and 0.04 eV for N (1%; 8 molecules; 0.02 eV in the final-state part alone). A line also depends on its structure: bonds 0.02 Å shorter moved one molecule's Hf 4f by 0.22 eV.", "lines": [{"line": "Sn 3d5/2", "atom": "Sn1", "which_is": "Sn bonded to 4 N", "atoms_like_it_with_itself": 1, "bond_lengths_ang": {"N": [2.02, 2.03, 2.04, 2.06]}, "binding_energy_eV": {"r²SCAN": 491.4, "HSE06": 491.49, "RPBE": 491.24, "PBEsol": 491.24}, "shifts": [{"from": "free SnMe4's Sn bonded to 4 C", "eV": {"r²SCAN": 0.12, "HSE06": 0.22, "RPBE": 0.11, "PBEsol": 0.06}, "initial-state_part_in_r²SCAN_eV": 0.44, "final-state_part_in_r²SCAN_eV": -0.32}], "in_r²SCAN": {"bader_charge_without_and_with_the_hole_e": [2.1, 2.31]}}, {"line": "C 1s", "atom": "C2", "which_is": "C bonded to 3 H and C", "atoms_like_it_with_itself": 4, "bond_lengths_ang": {"H": [1.09, 1.09, 1.09], "C": [1.52]}, "binding_energy_eV": {"r²SCAN": 290.05, "HSE06": 290.06, "RPBE": 290.01, "PBEsol": 290.07}, "shifts": [{"from": "free CH4's C bonded to 4 H", "eV": {"r²SCAN": -0.79, "HSE06": -0.78, "RPBE": -0.83, "PBEsol": -0.77}, "initial-state_part_in_r²SCAN_eV": 0.07, "final-state_part_in_r²SCAN_eV": -0.86}], "in_r²SCAN": {"bader_charge_without_and_with_the_hole_e": [0.05, -1.11], "range_of_the_like_atoms'_initial-state_shifts_from_this_one_eV": [-0.02, 0.29]}}, {"line": "C 1s", "atom": "C3", "which_is": "C bonded to 2 H, N and C", "atoms_like_it_with_itself": 4, "bond_lengths_ang": {"H": [1.09, 1.1], "N": [1.45], "C": [1.52]}, "binding_energy_eV": {"r²SCAN": 290.79, "HSE06": 290.83, "RPBE": 290.71, "PBEsol": 290.8}, "shifts": [{"from": "free CH4's C bonded to 4 H", "eV": {"r²SCAN": -0.05, "HSE06": -0.01, "RPBE": -0.13, "PBEsol": -0.04}, "initial-state_part_in_r²SCAN_eV": 1.09, "final-state_part_in_r²SCAN_eV": -1.14}], "in_r²SCAN": {"bader_charge_without_and_with_the_hole_e": [0.41, -0.75], "range_of_the_like_atoms'_initial-state_shifts_from_this_one_eV": [-0.02, 0.14]}}, {"line": "N 1s", "atom": "N4", "which_is": "N bonded to 2 C and Sn", "atoms_like_it_with_itself": 4, "bond_lengths_ang": {"C": [1.45, 1.45], "Sn": [2.04]}, "binding_energy_eV": {"r²SCAN": 403.12, "HSE06": 403.18, "RPBE": 403.05, "PBEsol": 403.29}, "shifts": [{"from": "free NH3's N bonded to 3 H", "eV": {"r²SCAN": -2.4, "HSE06": -2.34, "RPBE": -2.47, "PBEsol": -2.23}, "initial-state_part_in_r²SCAN_eV": -0.01, "final-state_part_in_r²SCAN_eV": -2.39}], "in_r²SCAN": {"bader_charge_without_and_with_the_hole_e": [-1.3, -1.19], "range_of_the_like_atoms'_initial-state_shifts_from_this_one_eV": [-0.04, 0.11]}}, {"line": "C 1s", "atom": "C5", "which_is": "C bonded to 3 H and N", "atoms_like_it_with_itself": 4, "bond_lengths_ang": {"H": [1.09, 1.1, 1.1], "N": [1.45]}, "binding_energy_eV": {"r²SCAN": 290.84, "HSE06": 290.86, "RPBE": 290.76, "PBEsol": 290.82}, "shifts": [{"from": "free CH4's C bonded to 4 H", "eV": {"r²SCAN": 0.0, "HSE06": 0.02, "RPBE": -0.08, "PBEsol": -0.02}, "initial-state_part_in_r²SCAN_eV": 0.98, "final-state_part_in_r²SCAN_eV": -0.98}], "in_r²SCAN": {"bader_charge_without_and_with_the_hole_e": [0.42, -0.75], "range_of_the_like_atoms'_initial-state_shifts_from_this_one_eV": [-0.1, 0.08]}}], "agreement_of_the_functionals": {"shifts_whose_sign_they_agree_on": 2, "shifts_whose_sign_they_disagree_on": 0, "other_shifts_within_0.1_eV_of_zero_in_one_or_more": 3, "their_mean_span": "0.13 eV, or 20% of the shifts' mean size"}, "structure": {"about": "In Å. The atoms with lines are numbered.", "atoms": ["Sn1 0.00 0.00 0.00", "C2 -3.50 1.83 1.59", "C3 -2.24 0.99 1.78", "N4 1.79 -0.20 0.95", "C5 -0.49 2.61 1.32", "C 0.65 2.98 -2.96", "C -0.26 1.91 -2.35", "N 0.48 0.78 -1.81", "C 0.99 -0.13 -2.82", "H 1.34 3.36 -2.20", "H 1.24 2.58 -3.78", "H 0.06 3.81 -3.35", "H -0.97 1.57 -3.13", "H -0.86 2.35 -1.56", "H 1.42 -1.02 -2.35", "H 0.21 -0.47 -3.52", "H 1.79 0.33 -3.42", "N -1.16 1.39 0.90", "H -3.85 1.76 0.57", "H -3.31 2.88 1.82", "H -4.29 1.48 2.26", "H -1.92 1.04 2.84", "H -2.48 -0.06 1.58", "H -1.16 3.47 1.27", "H 0.36 2.83 0.66", "H -0.10 2.55 2.35", "C -2.91 -0.79 -1.36", "C -1.94 -1.94 -1.24", "N -1.02 -1.78 -0.12", "C -0.20 -2.97 0.05", "H -2.40 0.17 -1.52", "H -3.52 -0.69 -0.46", "H -3.58 -0.94 -2.22", "H -2.51 -2.87 -1.07", "H -1.40 -2.08 -2.19", "H 0.52 -2.84 0.86", "H 0.36 -3.26 -0.85", "H -0.84 -3.83 0.33", "C 0.64 -0.78 3.05", "C 1.90 -0.88 2.22", "C 3.01 -0.28 0.16", "H 0.77 -1.28 4.01", "H -0.21 -1.26 2.56", "H 0.38 0.26 3.24", "H 2.17 -1.95 2.09", "H 2.74 -0.44 2.78", "H 3.29 -1.31 -0.09", "H 3.84 0.16 0.73", "H 2.89 0.29 -0.76"]}, "run_times": ["the ground state of a molecule in VASP, in PBEsol and then RPBE and then r²SCAN and then HSE06 (49 atoms): 538 s on 16 vCPUs (AMD EPYC).", "a core hole of a molecule in VASP, in PBEsol and then RPBE and then r²SCAN and then HSE06, 5 runs (49 atoms): 307 to 534 s each on 16 vCPUs (AMD EPYC, Intel Xeon)."]}